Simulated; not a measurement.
{"formula": "Y2NiSn6", "space_group": "Cmmm", "property": "electric field gradients and quadrupole couplings", "method": {"name": "r²SCAN", "program": "our DFT code", "known_error": "In our tests on 74 crystals, 83 quadrupole couplings of various elements lay typically 10% from the measured ones, and within 25% four times in five, though small ones can be far off."}, "notes": ["The gradients are for atoms at rest. Vzz is the tensor's principal value of largest size. A coupling is the size of eQVzz/h, for the isotope's tabulated quadrupole moment Q (Stone, IAEA, INDC(NDS)-0833, 2021). A site's number counts its element's sites in the structure's order.", "Spin–orbit coupling is left out, which can move the gradients at and beside Sn. In our tests it moved some heavy elements' by next to nothing, and Bi's in Bi₂Se₃ by over half.", "The gradient at Ni is less sure than the known error says. In our repeats of gradients over 0.3 × 10²¹ V/m² that passed our other checks, our DFT code's and VASP's sizes differed by over a quarter at 17 of 48 sites of Ni and 12 of 44 of Ir, against 4% of all others."], "caution": "Some of these results are doubtful; see the notes after them.", "values": {"sites": {"Y": {"Vzz_1e21_V_per_m2": -0.89, "asymmetry": 0.52}, "Ni": {"Vzz_1e21_V_per_m2": -2.47, "asymmetry": 0.09, "Vzz_axis": "along b", "isotope": "61Ni", "quadrupole_coupling_size_MHz": 9.69, "highest_NQR_line_MHz": 4.85}, "Sn1": {"Vzz_1e21_V_per_m2": -6.49, "asymmetry": 0.92}, "Sn2": {"Vzz_1e21_V_per_m2": 7.58, "asymmetry": 0.8}, "Sn3": {"Vzz_1e21_V_per_m2": -16.3, "asymmetry": 0.82}}}, "structure": {"cell": {"a": 4.33, "b": 22.901, "c": 4.396}, "sites": [["Y", "4i", 0, 0.1752, 0], ["Ni", "2c", 0.5, 0, 0.5], ["Sn", "4i", 0, 0.4323, 0], ["Sn", "4j", 0, 0.0684, 0.5], ["Sn", "4j", 0, 0.2932, 0.5]], "relaxed_in": "r²SCAN", "starting_structure": "a calculated one, made by putting other elements into a structure from the Materials Project or the Crystallography Open Database and relaxing it with the learned potential PET-OMat"}, "ground_state": {"method": "r²SCAN", "program": "our DFT code", "energy_above_hull_meV_per_atom": 0, "magnetic_order": "none"}, "notes_on_the_results": {"notes": ["By Löwdin's projections, Ni's d orbitals hold 8.95 electrons, and dxy + dx²−y² − (dxz + dyz)/2 − dz² is −0.08, with z along the axis of Vzz. These counts move charge from anions to cations, so they compare only between sites with like neighbours, and to about 0.03 electron. A positive imbalance makes Vzz more positive, but uneven p orbitals, which aren't counted, often outweigh it.", "At Y, Sn1, Sn2 and Sn3, a coarser mesh of k-points may change the gradient by up to a quarter, or by 0.04 × 10²¹ V/m² where it is small.", "Where the asymmetry is near 1, Vzz's sign and axis say little."]}, "run_times": {"this_property": ["Our DFT code, r²SCAN single point with electric field gradients, 2 runs (9 atoms): 14 s (880 k-points) and 27 s (1,980 k-points) on 16 vCPUs (AMD EPYC).", "Our DFT code, r²SCAN single point (9 atoms, 480 k-points): 43 s on 4 vCPUs (AMD EPYC).", "Together these used 14 vCPU-minutes."]}}